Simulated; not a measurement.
{"formula": "BiVO4", "space_group": "I4_1/a", "property": "point defect", "of": {"defect": "Cr on V's site"}, "method": {"name": "r²SCAN supercell at one k-point, searched from several starting structures in PBEsol, relaxed in VASP, given its energies by single points in our DFT code, corrected for its size, and set against HSE06's band edges", "program": "VASP 6.6.1 for the supercells' structures, with our DFT code for their energies, our DFT code for the band edges and the permittivity, and pydefect 0.10.1 for the correction", "known_error": "Twenty-nine levels of Ti to Cu, nearly all in tetrahedral semiconductors, were 0.2 eV from measured ones on average, but both in gaps of over 3.5 eV were 0.8 too high; formation energies were 0.5 eV off for Schottky and Frenkel pairs, nearly all in halides, and a like calculation of neutral oxygen vacancies was 0.8 eV off. All those tests but the oxygen vacancies' had VASP's energies for the supercells, and not our DFT code's. The cells weren't relaxed again in our DFT code, which would usually change the energies only slightly. A capture's relaxation and emission peak are more sensitive to that."}, "notes": ["Charges from +1 to −1 were calculated, in a supercell of 60 atoms whose images lie 10.0 Å apart. There, at one mean-value k-point, away from Γ, VASP relaxed eleven defect structures with PBEsol, and then, with r²SCAN, the best at each charge that the defect held. A relaxation stops, often at its first step in the second functional, once it is predicted to gain under 4 meV more in the first or 8 meV in the second, and that gain is counted. One that runs out of steps may have up to 50 meV left. The size correction (after Kumagai and Oba) uses a static permittivity of 67 to 90 by axis.", "Where Cr has a partly filled d or f shell, its levels are less sure, since r²SCAN misplaces such a shell.", "The remaining notes are on the crystal's structure and ground state.", "With spin–orbit coupling a gap in r²SCAN is usually too narrow, so it needn't be nearer the real one than the gap without."], "caution": "Some of these results are doubtful; see the notes after them.", "values": {"host_band_gap_eV": 3.29, "stable_charges": [1, 0, -1], "transition_levels": [{"charges": "+1/0", "above_valence_band_eV": 1.96, "below_conduction_band_eV": 1.33}, {"charges": "0/-1", "above_valence_band_eV": 1.98, "below_conduction_band_eV": 1.3}], "formation_energy_with_fermi_level_at_valence_band_top_eV": {"+1": -1.5, "0": 0.46, "-1": 2.44}, "formation_energy_with_fermi_level_in_mid_gap_eV": 0.14, "growth_for_these_energies": {"favours_the_defect": "most", "chemical_potentials_from_elements_at_0_K_eV": {"Cr": -4.44, "V": -6.55}, "in_equilibrium_with": ["O₂ gas at 1000 K and 1 bar", "solid Cr₂O₃ from the Materials Project", "solid Bi₆Cr₂O₁₅ from the Materials Project"]}, "unpaired_electrons": {"+1": 0, "0": 1, "-1": 2}, "capture_of_a_carrier": {"charge_before": 0, "captures": "hole", "zero_phonon_line_eV": 1.96, "relaxation_energy_eV": 0.75, "mean_phonon_energy_meV": 75, "huang_rhys_factor": 9.9, "classical_barrier_to_nonradiative_capture_eV": 0.49, "emission_peak_if_radiative_eV": 1.21, "emission_width_at_300_K_eV": 0.59}}, "structure": {"origin_choice": 2, "cell": {"a": 5.121, "c": 11.621}, "sites": [["Bi", "4a", 0, 0.25, 0.125], ["V", "4b", 0, 0.25, 0.625], ["O", "16f", 0.1391, 0.0011, 0.7037]], "relaxed_in": "r²SCAN", "starting_structure": "a calculated one from the Materials Project"}, "ground_state": {"method": "r²SCAN", "program": "our DFT code", "energy_above_hull_meV_per_atom": 0, "magnetic_order": "none"}, "notes_on_the_results": {"notes": ["Aligned by the mean electrostatic potential, HSE06's valence-band top lies 0.46 eV below r²SCAN's, and its conduction-band bottom 0.42 eV above r²SCAN's, whose gap is 2.41 eV with the supercell's settings. These values leave out spin–orbit coupling, which narrows the ground state's gap by 0.14 eV. Unless it is said below, a deep level stays put while those edges move, so its depth changes by that edge's shift.", "The formation energies and levels are from single points in our DFT code with r²SCAN, at the same k-point, on the structures that VASP relaxed: the perfect cell's and the defect's at charges of +1, 0 and −1. The elements' energies are our DFT code's too, as the chemical potentials are. The structures, the spins, the orbitals that decide which states count and the relaxation that follows a capture are VASP's. So are r²SCAN's own gap and band edges above.", "At a charge of +1, it has 4 O at 1.65 Å, where V had 4 O at 1.72 Å. At a charge of 0, with one unpaired electron and 84% of the atoms' spin on one Cr, it has 4 O at 1.71 Å, where V had 4 O at 1.72 Å. At a charge of −1, with two unpaired electrons and 91% of the atoms' spin on one Cr, it has 4 O at 1.78 Å, where V had 4 O at 1.72 Å.", "At a charge of 0 the defect can capture a hole from the valence-band top, which frees 1.96 eV. The atoms then move, by 2.2 amu^½ Å in mass-weighted distance, and give 0.75 eV to phonons, so the emission peaks at 1.21 eV. Of that relaxation, 0.33 eV is the correction for the cell's size, mostly for the ions' polarisation beyond it. The motion and its forces are only those within the cell. By the forces that set off that motion, the phonons' mean energy is 75 meV, and so the Huang–Rhys factor is 9.9. That makes the band 0.56 eV wide at half its height in the cold, and 0.59 eV at 300 K. The two states' parabolas cross 0.49 eV up, which is the classical barrier to capture without light. Any error in HSE06's gap passes into these energies. Stiff modes rule the phonons' mean energy, so the Huang–Rhys factor is a lower bound. This isn't the light of a transition within Cr's own d or f shells, which wasn't calculated. In our tests in GaN, this method's emission peaks were 0.15 to 0.9 eV too low.", "O₂ is taken as no richer than at 1000 K and 1 bar, and all else is at 0 K. With the Fermi level less than 1.50 eV above the valence-band top, or less than 0.85 eV below the conduction-band bottom, its energy is below zero, so it would form until it had pushed the Fermi level back.", "The charge 0 is stable by only 0.01 eV, which is within this method's error, so it may not be stable at all. Only the nearest neighbours are listed, so longer bonds may be left out. In such a compound of Bi and V, HSE06's gap may be too wide as well as too narrow, and the levels' depths err with it. The edges' error also passes into the formation energies of charged states, and of those with a shallow or localised carrier.", "The remaining notes are on the crystal's structure and ground state.", "The crystal's relaxation began in space group C2/c with 12 atoms in the primitive cell, and ended within 0.03 Å of the higher symmetry of space group I4_1/a.", "Without spin–orbit coupling, a wide gap in r²SCAN of an oxide of Bi is typically within about 10% of the measured edge of absorption."]}, "run_times": {"this_property": ["Our DFT code, r²SCAN single point, 6 runs: from 6 s (12 atoms, 75 k-points) to 98 s (60 atoms, 1 k-point, spin-polarised, charged cell) on 4 vCPUs, summing to 4.5 min.", "Our DFT code, r²SCAN single point with band energies (12 atoms, 75 k-points, bands at 125 k-points): 9 s on 16 vCPUs (AMD EPYC).", "Our DFT code, r²SCAN single point with band energies (12 atoms, 128 k-points, bands at 4 k-points): 12 s on 4 vCPUs (AMD EPYC).", "Our DFT code, HSE06 single point with band energies (12 atoms, 75 k-points, bands at 7 k-points): 92 s on 16 vCPUs (AMD EPYC).", "Our DFT code, r²SCAN DFPT Γ-point phonons, permittivity and Born charges with their ground state (12 atoms, 96 k-points, further k-points of its own for the field's response): 28 s on 16 vCPUs (AMD EPYC).", "Our DFT code, r²SCAN DFPT Γ-point phonons with their ground state (12 atoms, 384 k-points): 54 s on 16 vCPUs (AMD EPYC).", "pydefect, finite-size charge corrections, 12 runs: 2 to 3 s each on 4 vCPUs (AMD EPYC), summing to 31 s.", "Its runs, timed or not, include those on the perfect crystal, and any on an element, but not those behind its hull of competing phases."]}}